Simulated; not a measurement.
{"formula": "K4Np3PuSe8", "space_group": "R-3m", "property": "Bader charges", "method": {"name": "r²SCAN+rVV10, with Bader's analysis of the density", "program": "our DFT code", "known_error": "In our tests on over 100 crystals, our DFT code's and VASP's mean charges of an element differed by 0.01 e in the median, and by about 0.3 e at most, in perchlorates, where our DFT code's match a calculation with all the electrons."}, "notes": ["A Bader charge is not an oxidation state: in a salt it's usually smaller, and in an alloy it also counts how the atoms share the space.", "Our own script averages the atoms' charges, and gives any maximum of the density on a bond between two like atoms of a non-metal or metalloid to those atoms.", "The values leave out spin–orbit coupling.", "The remaining notes are on the crystal's structure and ground state.", "A partly filled 5f shell has several states in r²SCAN, and a calculation can end in one that is up to 0.1 eV per atom above the lowest, with another gap and another ranking of the magnetic orders.", "The ground state's moments on neptunium and plutonium are the spins alone, without the orbital moments that spin–orbit coupling brings. The real moments on neptunium and plutonium, and their order, may be quite different, or they may vanish.", "r²SCAN puts the filled 5f levels of neptunium and plutonium too high and the empty ones too low, so the real gap may be much wider than r²SCAN's.", "r²SCAN+rVV10 can choose the wrong magnetic order, or give one to a crystal that really has none."], "caution": "The crystal's structure or ground state is in some doubt; see the notes after the results.", "values": {"mean_charges_e": {"K": 0.8, "Np": 1.8, "Pu": 1.72, "Se": -1.29}, "mean_basin_volumes_Å3": {"K": 21.5, "Np": 22.3, "Pu": 22.0, "Se": 38.5}}, "structure": {"cell": {"a": 8.603, "c": 22.614}, "sites": [["K", "3a", 0, 0, 0], ["K", "9e", 0.5, 0, 0], ["Np", "9d", 0.5, 0, 0.5], ["Pu", "3b", 0, 0, 0.5], ["Se", "6c", 0, 0, 0.2376], ["Se", "18h", 0.1668, 0.8332, 0.0962]], "relaxed_in": "r²SCAN+rVV10", "starting_structure": "a calculated one from the Alexandria database"}, "ground_state": {"method": "r²SCAN+rVV10", "program": "our DFT code", "energy_above_hull_meV_per_atom": 0, "magnetic_order": "ferromagnetic", "kind_of_order_is_decided_in_this_method": false}, "notes_on_the_results": {"notes": ["The remaining notes are on the crystal's structure and ground state.", "The magnetic order is undecided, since no other order was obtained on this structure.", "A distortion to a lower symmetry strains the crystal by up to 0.2%, which is averaged out in the structure that is given."]}, "run_times": {"this_property": ["Our DFT code, r²SCAN+rVV10 single point with Bader charges (16 atoms, 108 k-points, spin-polarised): 3.2 min on 16 vCPUs (AMD EPYC)."]}}